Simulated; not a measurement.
{"title": "HF splitting its H–F bond over InF₂ and O, with a second HF as the proton's relay, on fluorinated bixbyite In₂O₃(111), with 3.4 bridging F per nm²", "sort": "a cation's further halogenation", "process": "chemical etching, by neutral molecules or atoms in a vacuum, with no ions, light or solvent", "equation": "*InF₂ + *O + HF(g) + HF(g) → *InF₂–F + *O–H + HF(g)", "notation": "A star marks an atom that is bound to the rest of the solid, a dot a dangling bond, and (g) one molecule or atom in the gas. A cation is written with every halogen that touches it, shared ones included, and without its other anions, so that isn't its valence.", "surface": "fluorinated bixbyite In₂O₃(111), with 3.4 bridging F per nm².", "molecules": ["HF, hydrogen fluoride"], "series": [{"series": "A molecule parts over two of the surface's atoms (the etchant: HF; the surface: fluorinated bixbyite In₂O₃(111), with 3.4 bridging F per nm²; the site: 1; the cation's halogens: F₂; the atoms to which its halves are drawn: In and O)", "what_changes": "the proton's relay", "here": "HF"}, {"series": "A molecule parts over two of the surface's atoms (the etchant: HF; the proton's relay: HF; the cation's halogens: F₂; the atoms to which its halves are drawn: a cation and O)", "what_changes": "the surface and its site", "here": "fluorinated bixbyite In₂O₃(111), with 3.4 bridging F per nm²; site 1, In and O"}], "method": {"slab": "The slab was cut from the bulk crystal, with 3 trilayers, of which the lowest is held. Some of the top layer's O were each exchanged for two F, at places that were sought with the learned potential PET-MAD and ranked in r²SCAN+rVV10. Its back has the same ending, which is held too. For this record DFT relaxed all but the 43 held atoms of the slab's 126 (In₄₈O₆₆F₁₂), in a periodic cell of 14.32 by 14.32 Å at 120° (1.78 nm²) that is 25 Å high. The cell's sides and the held atoms' places were set beforehand, with our DFT code, another plane-wave PAW code.", "dft": "Plane-wave PAW DFT in VASP 6.6.1, with a cutoff of 500 eV, the Γ point alone, Gaussian smearing of 0.01 eV and a dipole correction. Each gas is one molecule in a box, at the same cutoff. The PAW datasets are VASP's F_GW_new, H_GW, In_d and O_GW_new, whose projectors are applied in real space on slabs. Structures were converged on r²SCAN+rVV10's own forces, to 0.03 eV/Å unless a doubt says otherwise, by our optimiser, in which a learned potential only chooses the next point. Each energy is then a single point from a fresh start, with its total moment held at a whole number. Where a closed shell on a slab had orbitals that polarise easily, or a narrow gap, a start with opposed moments was tried too, and a triplet if that won, if the gap was narrow or, in r²SCAN+rVV10, if one atom had filled and empty levels close together. A molecule with a small gap was tried at other total moments. Other methods began from r²SCAN+rVV10's moments, and on a slab kept an open shell's total. The lowest state is given, and that search can miss a lower one. The values in HSE06-D3(BJ), rev-vdW-DF2 and RPBE are such single points on r²SCAN+rVV10's structures, and not those methods' own minima or saddles. RPBE has no dispersion term, so can put a state that dispersion binds, as it does a large adsorbed molecule, far too high. Short launches in RPBE start each run, seed its spins, and print the charges of r²SCAN+rVV10's orbitals, which they then hold still. Their energies and forces, of which VASP can warn, aren't used. HSE06's exact exchange is on VASP's coarser grid (PRECFOCK = Fast), which by an estimate puts about 1% of such cases off by 0.02 to 0.05 eV, or over 10% of a small value.", "search": "Paths were searched with the potential PET-MAD (PET-MAD-S 1.6, learned from r²SCAN without spin), with D3(BJ) added. From 4 choices of reacting atoms it relaxed 166 poses with the bonds half made, tried to climb from 17 of them to saddles, and drove the bonds from 16 other starts, and found 16 paths, repeats included. One of the lowest paths was then tried in DFT. A lower path, or another reaction altogether, may exist. Any barrier between the gas and the path's start wasn't searched for in DFT. Beside those counts, a second search from 32 new starts, with another learned potential, offered DFT no further path. The lowest product was also sought by a second search, from new starts.", "zero_point_terms": "They are harmonic, from the vibrations of 13 atoms at and around the reacting bonds, with all the others held. DFT's are from central differences of 0.03 Å, which soften the turning of an X–H, so that a free H₂'s or HF's reads up to about 200i cm⁻¹. "}, "known_errors": ["This sort of step hasn't been checked against measurements. Where 17 saddles from the same search were set against experiments, mostly for small molecules on silicon and metals, r²SCAN+rVV10's energy from the gas was off by 0.38 eV on average (70% of their mean size), and too low in 16. These checks, and any counts of repeated searches, are from calculations in our DFT code, another code. The quickest 26 of 28 steps that were searched afresh in both codes had the same sort of outcome, though in one a search found only a part of the path. Their r²SCAN+rVV10 barriers and other energies differed by a mean 0.018 eV (under 2%), and by at most 0.05 eV but for two reaction energies (0.13 and 0.28 eV), whose searches probably found different products. The other 2 weren't compared.", "In a random 44 steps with a whole barrier, a harder search from another seed moved that by a mean 0.04 eV (3%), and lowered no highest saddle by over 0.05 eV, but in two it found only a barrier 0.3 or 0.5 eV (5 or 48%) higher. Of eight with a partial or stray path, it lowered one by 1.05 eV (75% of those barriers' mean). Of 11 with no barrier, it gave a saddle in one. ", "Energies are electronic ones, extrapolated to no smearing, with no zero-point, thermal or entropy terms and no spin–orbit coupling. They hold for this slab and coverage, and the slab's size wasn't varied for this case."], "reacting_bonds": {"mechanism_searched": "The molecule's F goes to In. Its H goes to O. The proton goes by way of a second HF, which takes it and gives up one of its own.", "site_and_mechanism": "over two bonded atoms", "bonds_to_form": ["In109–F127", "F129–H128", "O119–H130"], "bonds_to_break": ["F127–H128", "F129–H130"], "bonds_free_to_break_or_stay": ["In109–O119"]}, "outcome": "No barrier was found along this path. DFT followed it downhill to the reacted state. It starts 0.53 eV below the reactants apart, with the gas's nearest atom 2.3 Å from one of the surface's. The gas can also stay whole, as the adsorbed complex, and the barrier from that is unknown. The step's largest rise is from the path's end to the products apart.", "values": [{"quantity": "barrier from the path's start to its end", "definition": "No saddle was found, in r²SCAN+rVV10. The other methods didn't test that.", "eV": {"r²SCAN+rVV10": 0.0}}, {"quantity": "largest rise", "definition": "Each method's own largest rise from one state to a later one, between the reactants and the products, among the states that it calculated. In r²SCAN+rVV10 it's from the path's end to the products apart.", "eV": {"r²SCAN+rVV10": 0.72, "HSE06-D3(BJ)": 0.65, "rev-vdW-DF2": 0.66, "RPBE": 0.46}, "agreement": "The slab's 3 methods with dispersion span 0.07 eV, or 10% of r²SCAN+rVV10's value.", "zero_point_term_to_add_eV": {"r²SCAN+rVV10": -0.09}}, {"quantity": "adsorption energy", "definition": "The energy of the adsorbed complex less that of the reactants apart. It's negative where the gas binds, before it reacts. Only places near the reacting sites were searched.", "eV": {"r²SCAN+rVV10": -1.8, "HSE06-D3(BJ)": -1.61, "rev-vdW-DF2": -1.46, "RPBE": -0.69}, "agreement": "The slab's 3 methods with dispersion agree on the sign, and span 0.34 eV, or 19% of r²SCAN+rVV10's value. RPBE, without dispersion, has the same sign as r²SCAN+rVV10.", "zero_point_term_to_add_eV": {"r²SCAN+rVV10": 0.15}}, {"quantity": "reaction energy", "definition": "The energy of the products apart less that of the reactants apart. It's negative where the step releases energy. The surface after was relaxed from this path's end, and may not be in its lowest form.", "eV": {"r²SCAN+rVV10": -1.12, "HSE06-D3(BJ)": -1.02, "rev-vdW-DF2": -0.85, "RPBE": -0.43}, "agreement": "The slab's 3 methods with dispersion agree on the sign, and span 0.27 eV, or 24% of r²SCAN+rVV10's value. RPBE, without dispersion, has the same sign as r²SCAN+rVV10.", "zero_point_term_to_add_eV": {"r²SCAN+rVV10": 0.11}}, {"quantity": "reaction energy before anything leaves", "definition": "The energy of the path's end less that of the reactants apart.", "eV": {"r²SCAN+rVV10": -1.84, "HSE06-D3(BJ)": -1.68, "rev-vdW-DF2": -1.51, "RPBE": -0.89}, "agreement": "The slab's 3 methods with dispersion agree on the sign, and span 0.33 eV, or 18% of r²SCAN+rVV10's value. RPBE, without dispersion, has the same sign as r²SCAN+rVV10.", "zero_point_term_to_add_eV": {"r²SCAN+rVV10": 0.2}}, {"quantity": "desorption energy of what leaves", "definition": "The energy of the products apart less that of the path's end. It includes the surface's relaxation afterwards, and no barrier to it was searched for.", "eV": {"r²SCAN+rVV10": 0.72, "HSE06-D3(BJ)": 0.65, "rev-vdW-DF2": 0.66, "RPBE": 0.46}, "agreement": "The slab's 3 methods with dispersion agree on the sign, and span 0.07 eV, or 10% of r²SCAN+rVV10's value. RPBE, without dispersion, has the same sign as r²SCAN+rVV10.", "zero_point_term_to_add_eV": {"r²SCAN+rVV10": -0.09}}], "notes": ["A separate search over sites and conformers found no product of this equation alone that lies more than 0.05 eV below this path's."], "states": {"about": "All of these are r²SCAN+rVV10's, unless a key names another method. An atom's number is its place in the cell, and a bonded neighbour is any atom within about 1.3 times the sum of the covalent radii, which at a saddle can be a mere contact. Energies count from the surface before the step, with any arriving gas far away. Stiff vibrations are the harmonic ones above 1300 cm⁻¹, of the atoms around the reacting bonds alone. A slab's gap and edges are those of the whole thin slab at its k-points, surface states and underside included, so they aren't the material's own. Where a molecule has no bound empty level, its LUMO is a state of its box. The dipole is the whole cell's, and is positive where its positive end is on top. Bader's charges are from VASP's smooth valence density, in basins that critic2 found, and in tests lay up to 0.23 e from those of our DFT code (about 6% of Si's, and 10% of H's). ", "in_order": [{"state": "the surface before the step", "is": "a minimum", "lengths_Å": {"In109–O119": 2.15}, "bonded_neighbours_Å": {"In109": "O87 2.09, O90 2.14, O119 2.15, O84 2.28, F125 2.21, F121 2.29", "O119": "In99 2.11, In107 2.13, In109 2.15"}, "bader_charges_e": {"In109": 1.99, "O119": -1.22}, "gap_eV": {"r²SCAN+rVV10": 1.73, "HSE06-D3(BJ)": 2.7}, "band_edges_from_the_vacuum_eV": {"r²SCAN+rVV10": {"highest_filled": -7.26, "lowest_empty": -5.52}, "HSE06-D3(BJ)": {"highest_filled": -7.98, "lowest_empty": -5.27}}, "dipole_e_Å": -0.01}, {"state": "the first arriving gas", "is": "a molecule of HF", "lengths_Å": {"F127–H128": 0.92}, "stiff_vibrations_per_cm": [4055], "bonded_neighbours_Å": {"F127": "H128 0.92", "H128": "F127 0.92"}, "bader_charges_e": {"F127": -0.77, "H128": 0.77}, "homo_lumo_gap_eV": {"r²SCAN+rVV10": 9.72, "HSE06-D3(BJ)": 10.73}}, {"state": "the second arriving gas", "is": "a molecule of HF", "lengths_Å": {"F129–H130": 0.92}, "stiff_vibrations_per_cm": [4055], "bonded_neighbours_Å": {"F129": "H130 0.92", "H130": "F129 0.92"}, "bader_charges_e": {"F129": -0.77, "H130": 0.77}, "homo_lumo_gap_eV": {"r²SCAN+rVV10": 9.72, "HSE06-D3(BJ)": 10.73}}, {"state": "the adsorbed complex", "is": "a minimum off the path, the lowest that was found with the gas whole, which may lie at another site", "energy_eV": -1.8, "lengths_Å": {"F129–H128": 2.81, "F127–H128": 1.06, "F129–H130": 0.96, "F127–In109": 2.22, "H128–F125": 1.23}, "stiff_vibrations_per_cm": [1864, 3234], "bonded_neighbours_Å": {"In109": "O87 2.10, O119 2.13, O90 2.14, O84 2.20, F127 2.22, F121 2.29", "F125": "H128 1.23, In105 2.23", "F127": "H128 1.06, In109 2.22", "H128": "F127 1.06, F125 1.23", "F129": "H130 0.96, In107 2.37", "H130": "F129 0.96"}, "bader_charges_e": {"In109": 1.98, "F125": -0.77, "F127": -0.78, "H128": 0.76, "F129": -0.8, "H130": 0.8, "sum over the atoms from the gas": -0.04}, "gap_eV": {"r²SCAN+rVV10": 1.74, "HSE06-D3(BJ)": 2.72}, "dipole_e_Å": -0.11, "other_bonds_since_the_reactants": "In107–F129 and F125–H128 formed, and In109–F125 parted"}, {"state": "the path's start", "is": "no minimum, but the point from which DFT's free relaxation began, as the potential's search placed it", "energy_eV": -0.53, "lengths_Å": {"In109–F127": 4.62, "F129–H128": 1.76, "O119–H130": 2.31, "F127–H128": 0.93, "F129–H130": 0.93, "In109–O119": 2.19}}, {"state": "the path's end", "is": "a minimum", "energy_eV": -1.84, "lengths_Å": {"In109–F127": 2.04, "F129–H128": 0.99, "O119–H130": 0.99, "F127–H128": 1.39, "F129–H130": 1.61, "In109–O119": 2.5}, "stiff_vibrations_per_cm": [2716, 3254], "bonded_neighbours_Å": {"In109": "F127 2.04, F125 2.27, F121 2.46, O87 2.10, O90 2.13, O84 2.33, O119 2.50", "O119": "H130 0.99, In107 2.16, In99 2.17, In109 2.50", "F127": "In109 2.04", "H128": "F129 0.99", "F129": "H128 0.99", "H130": "O119 0.99"}, "bader_charges_e": {"In109": 2.03, "O119": -1.33, "F127": -0.74, "H128": 0.78, "F129": -0.81, "H130": 0.7}, "gap_eV": {"r²SCAN+rVV10": 1.75, "HSE06-D3(BJ)": 2.72}, "dipole_e_Å": -0.4}, {"state": "the surface after the step", "is": "a minimum", "lengths_Å": {"In109–F127": 2.02, "O119–H130": 1.0, "In109–O119": 2.84}, "stiff_vibrations_per_cm": [3146], "bonded_neighbours_Å": {"In109": "F127 2.02, F125 2.26, F121 2.38, O90 2.09, O87 2.10, O84 2.32", "O119": "H130 1.00, In107 2.11, In99 2.13", "F127": "In109 2.02", "H130": "O119 1.00"}, "bader_charges_e": {"In109": 2.01, "O119": -1.32, "F127": -0.73, "H130": 0.69}, "gap_eV": {"r²SCAN+rVV10": 1.75, "HSE06-D3(BJ)": 2.72}, "band_edges_from_the_vacuum_eV": {"r²SCAN+rVV10": {"highest_filled": -7.45, "lowest_empty": -5.7}, "HSE06-D3(BJ)": {"highest_filled": -8.18, "lowest_empty": -5.46}}, "dipole_e_Å": -0.21}, {"state": "the leaving gas", "is": "a molecule of HF", "lengths_Å": {"F129–H128": 0.92}, "stiff_vibrations_per_cm": [4056], "bonded_neighbours_Å": {"H128": "F129 0.92", "F129": "H128 0.92"}, "bader_charges_e": {"H128": 0.77, "F129": -0.77}, "homo_lumo_gap_eV": {"r²SCAN+rVV10": 9.72, "HSE06-D3(BJ)": 10.73}}]}, "structures": {"about": "Positions in Å of the reacting groups and the atoms that hold them, with the vacuum along +z. The minima and saddles are r²SCAN+rVV10's. The slab is periodic in its plane, so two bonded atoms may be printed a cell apart.", "the path's start": "O84 1.69 1.00 12.35; O87 3.34 4.04 12.51; O90 0.25 3.94 12.55; In99 3.50 -0.03 13.16; In107 5.23 3.17 13.51; In109 1.88 2.94 13.52; O119 3.65 1.85 14.21; F121 0.05 1.89 14.37; F125 2.18 4.78 14.68; F127 1.50 3.43 18.10; H128 2.35 3.06 17.96; F129 3.80 2.24 17.40; H130 3.75 1.95 16.51", "the path's end": "O84 1.73 1.05 12.44; O87 3.36 4.00 12.62; O90 0.27 3.94 12.55; In99 3.48 -0.13 13.09; In107 5.36 3.27 13.46; In109 1.83 3.02 13.68; O119 3.95 1.75 14.07; F121 -0.26 1.86 14.28; F125 2.08 5.07 14.62; F127 1.82 2.50 15.65; H128 2.90 2.00 16.36; F129 3.77 1.60 16.63; H130 4.06 1.57 15.04"}, "run_times": ["search for the step's paths with the learned potential PET-MAD and D3(BJ) (130 atoms): 4,744 s on 16 vCPUs (AMD EPYC).", "starts for a second search with the learned potential PET-MAD and D3(BJ) (130 atoms): 239 s on 8 vCPUs (Intel Xeon).", "searches for saddles and their ends with a learned potential, and not DFT (130 atoms): 211 s on one shared H100.", "r²SCAN+rVV10 relaxation in VASP, with the learned potential PET-MAD choosing the steps, 8 runs (126 to 130 atoms): 1,007 to 2,842 s each on 32 vCPUs (AMD EPYC, Intel Xeon).", "r²SCAN+rVV10 single point in VASP, after a rough start in RPBE, 10 runs (126 to 130 atoms): 491 to 1,209 s each on 32 vCPUs (AMD EPYC, Intel Xeon).", "r²SCAN+rVV10 relaxation of a molecule in VASP, with the learned potential PET-MAD choosing the steps, 2 runs (2 atoms): 32 to 112 s each on 8 vCPUs (AMD EPYC).", "r²SCAN+rVV10 single point of a molecule in VASP, after a rough start in RPBE, 2 runs (2 atoms): 94 to 96 s each on 8 vCPUs (AMD EPYC).", "r²SCAN+rVV10 search for saddles and their ends in VASP, with the learned potential PET-MAD choosing the steps (130 atoms): 2,821 s on 32 vCPUs (AMD EPYC).", "search for the lowest product with the learned potential PET-MAD and D3(BJ), 2 runs (128 to 130 atoms): 518 to 599 s each on 16 vCPUs (AMD EPYC).", "first guesses at the step's saddles with the learned potential PET-MAD and D3(BJ) (128 atoms): 463 s on 16 vCPUs (AMD EPYC).", "relaxations with a learned potential, and not DFT (128 atoms): 39 s on one shared H100.", "checks of the proposed structures with the learned potential PET-MAD and D3(BJ) (128 atoms): 19 s on 8 vCPUs (AMD EPYC).", "rev-vdW-DF2 single point of a molecule in VASP, after a rough start in RPBE, 2 runs (2 atoms): 34 to 37 s each on 8 vCPUs (AMD EPYC).", "RPBE single point of a molecule in VASP, after a rough start in RPBE, 2 runs (2 atoms): 19 to 20 s each on 8 vCPUs (AMD EPYC).", "HSE06-D3(BJ) single point of a molecule in VASP, after a rough start in RPBE, 2 runs (2 atoms): 28 to 30 s each on 8 vCPUs (AMD EPYC).", "rev-vdW-DF2 single point in VASP, after a rough start in RPBE, 4 runs (126 to 130 atoms): 448 to 769 s each on 16 vCPUs (AMD EPYC).", "RPBE single point in VASP, after a rough start in RPBE, 4 runs (126 to 130 atoms): 403 to 500 s each on 16 vCPUs (AMD EPYC, Intel Xeon).", "HSE06-D3(BJ) single point in VASP, after a rough start in RPBE, 4 runs (126 to 130 atoms): 1,611 to 4,862 s each on 32 vCPUs (AMD EPYC, Intel Xeon).", "r²SCAN+rVV10 force constants by finite differences in VASP, 4 runs (126 to 130 atoms): 10,842 to 14,122 s each on 32 vCPUs (AMD EPYC, Intel Xeon).", "r²SCAN+rVV10 force constants by finite differences in VASP, 2 runs (2 atoms): 248 to 263 s each on 8 vCPUs (AMD EPYC)."]}